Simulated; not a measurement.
{"formula": "SrCo2Al5", "space_group": "Immm", "property": "Bader charges", "method": {"name": "r²SCAN, with Bader's analysis of the density", "program": "our DFT code", "known_error": "In our tests on over 100 crystals, our DFT code's and VASP's mean charges of an element differed by 0.01 e in the median, and by about 0.3 e at most, in perchlorates, where our DFT code's match a calculation with all the electrons."}, "notes": ["Sites are numbered by element in the order of the structure's list, and are given only where an element's atoms differ by 0.05 e or more.", "A Bader charge is not an oxidation state: in a salt it's usually smaller, and in an alloy it also counts how the atoms share the space.", "Our own script averages the atoms' charges, and gives any maximum of the density on a bond between two like atoms of a non-metal or metalloid to those atoms.", "Electrons between the atoms, as in an electride, count as an atom's unless the density has a maximum there.", "The remaining notes are on the crystal's structure and ground state.", "r²SCAN puts the magnetic metals Cr, Fe and Co too low in energy beside many of their compounds, so one that has been made can seem unstable, most of all where that element is among its competing phases."], "caution": "The crystal's structure or ground state is in some doubt; see the notes after the results.", "structure": {"cell": {"a": 4.004, "b": 7.041, "c": 9.925}, "sites": [["Sr", "2a", 0, 0, 0], ["Co", "4j", 0.5, 0, 0.2729], ["Al", "2d", 0.5, 0, 0.5], ["Al", "8l", 0, 0.188, 0.3306]], "relaxed_in": "r²SCAN", "starting_structure": "a calculated one from the Alexandria database"}, "values": {"mean_charges_e": {"Sr": 1.32, "Co": -3.75, "Al": 1.24}, "charges_of_unlike_sites_e": {"Al1": 1.42, "Al2": 1.19}, "mean_basin_volumes_Å3": {"Sr": 18.9, "Co": 31.2, "Al": 11.7}}, "ground_state": {"method": "r²SCAN", "program": "our DFT code", "energy_above_hull_meV_per_atom": 99, "magnetic_order": "antiferromagnetic", "kind_of_order_is_decided_in_this_method": false}, "notes_on_the_results": {"notes": ["The remaining notes are on the crystal's structure and ground state.", "The magnetic order is undecided, since the lowest states are too close to rank with confidence. Only some starts reach its moments, and DFT often gives such a metal moments that the real one lacks, so this one's may not be real."]}, "run_times": {"this_property": ["Our DFT code, r²SCAN single point with Bader charges (16 atoms, 320 k-points, spin-polarised): 65 s on 16 vCPUs (AMD EPYC)."]}}